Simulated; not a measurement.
{"formula": "Zr12Zn3In", "space_group": "P4/mmm", "property": "optical response and colour of a metal", "method": {"name": "r²SCAN", "program": "dft", "known_error": "In our tests on 21 metals, its reflectance near 633 nm missed the measured one by 4 percentage points in the median, but by 19 to 28 in copper, TiN and AuAl₂, and in an earlier test by 38 in VN."}, "notes": ["The spectrum is that of independent particles, without local fields or spin–orbit coupling. The free electrons' damping isn't calculated, but taken as 0.1 eV. The transitions between bands are smeared by 0.1 eV, and their lifetimes, which would smooth peaks and dips, are left out.", "A reflectance is a flat surface's at normal incidence, and the colour is that of its mirror reflection in daylight. They and ε are means over polarisations. The film is free-standing and has that mean ε, and the sunlight is AM1.5G. The sphere is far smaller than the wavelength, and a value for a range is a mean over photon energy. The dip is the lowest clear local minimum from 390 to 750 nm, and its place is only rough.", "The lowest plasmon is taken as the first energy at which ε₁ rises through zero with an ε₂ under 2, or under 5 if that zero is sharp. The strongest peak of energy loss can lie far higher. Over 8 eV ε₁ often grazes zero, so the plasmon can be many eV wide, and another zero could have counted. Its energy hasn't been tested against measurement."], "values": {"unscreened_plasma_energy_of_free_electrons_eV": 3.23, "polarisation_of_plasmon_and_onset": "none, as they are those of the mean ε", "lowest_plasmon_eV": 16.13, "interband_onset_eV": null, "reflectance_percent": {"450 nm": 52, "550 nm": 58, "633 nm": 61, "650 nm": 61}, "permittivity_at_633_nm": {"ε1": -5.6, "ε2": 23}, "dip_in_reflectance": {"wavelength_nm": 430, "reflectance_percent": 49}, "interband_ε2": {"0.5 eV": 66, "0.75 eV": 62, "1 eV": 52, "1.25 eV": 44, "1.5 eV": 35, "2 eV": 23, "3 eV": 14, "5 eV": 5.9}, "plasmonic_quality_−ε1/ε2_at_633_nm": 0.24, "colour_CIELAB": {"L*": 81, "a*": 1, "b*": 6, "C*": 6}, "sunlight_absorbed_by_an_opaque_piece_percent": 37, "daylight_through_a_10_nm_film_percent": 23, "width_of_hyperbolic_range_eV": 0.0, "absorption_of_a_small_sphere_in_water_um2_per_um3": {"400 to 700 nm": 16, "700 to 1350 nm": 3.9}, "mean_interband_ε2_from_800_to_2500_nm": 51}, "structure": {"cell": {"a": 4.377, "c": 17.48}, "sites": [["Zr", "1a", 0, 0, 0], ["Zr", "1b", 0, 0, 0.5], ["Zr", "2g", 0, 0, 0.2463], ["Zr", "4i", 0, 0.5, 0.1234], ["Zr", "4i", 0, 0.5, 0.3697], ["Zn", "1c", 0.5, 0.5, 0], ["Zn", "2h", 0.5, 0.5, 0.2463], ["In", "1d", 0.5, 0.5, 0.5]], "relaxed_in": "r²SCAN", "starting_structure": "a calculated one from the Alexandria database"}, "ground_state": {"method": "r²SCAN", "program": "dft", "energy_above_hull_meV_per_atom": 28, "magnetic_order": "none"}, "notes_on_the_results": {"notes": ["The free electrons' plasma energy is 3.23 eV (3.3 across c and 3.2 along c). The mean ε₁ first rises through zero at 0.63 eV, but with an ε₂ of 64 that is too damped to count as a plasmon. The lowest zero that is sharp, or has little loss, is the plasmon at 16.13 eV.", "Up to 8 eV, the mean ε₂ of the transitions between bands has a local peak of 8.2 at 7.2 eV. It is already over 1 at 0.3 eV, the lowest energy that is looked at, so no onset is given. A clear window, in which it stays under 1 just above the plasmon, is looked for only where the plasmon lies under 5 eV.", "The absorption of a small sphere of it in water has no strong, clear peak between 0.5 and 5 eV, but rises to 90 μm² per μm³ by 5 eV. The sphere's plasmon needs ε₁ near −3.5 and a small ε₂.", "From 6.66 eV to 6.80 eV, ε₁ is negative for one polarisation and positive for another. But to count as hyperbolic it has to be larger in size than ε₂ in both, and no such range is 0.05 eV wide. Within that stretch it comes nearest at 6.72 eV, where ε is −0.41 + 6.6i across c and 0.26 + 6.6i along c."]}, "run_times": {"this_property": ["r²SCAN single point with independent-particle optics (16 atoms, 196 k-points, 98-point k-mesh for the optics, 254 bands, k·p interpolation between the k-points): 3.0 min on 4 vCPUs (AMD EPYC)."]}}